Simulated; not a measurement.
{"formula": "Ni12Pt2Si7", "space_group": "P-6", "property": "optical response and colour of a metal", "method": {"name": "r²SCAN", "program": "dft", "known_error": "In our tests on 21 metals, its reflectance near 633 nm missed the measured one by 4 percentage points in the median, but by 19 to 28 in copper, TiN and AuAl₂, and in an earlier test by 38 in VN."}, "notes": ["The spectrum is that of independent particles, without local fields or spin–orbit coupling. The free electrons' damping isn't calculated, but taken as 0.1 eV. The transitions between bands are smeared by 0.1 eV, and their lifetimes, which would smooth peaks and dips, are left out.", "A reflectance is a flat surface's at normal incidence, and the colour is that of its mirror reflection in daylight. They and ε are means over polarisations. The film is free-standing and has that mean ε, and the sunlight is AM1.5G. The sphere is far smaller than the wavelength, and a value for a range is a mean over photon energy.", "The lowest plasmon is taken as the first energy at which ε₁ rises through zero with an ε₂ under 2, or under 5 if that zero is sharp. The strongest peak of energy loss can lie far higher. Over 8 eV ε₁ often grazes zero, so the plasmon can be many eV wide, and another zero could have counted. Its energy hasn't been tested against measurement."], "values": {"unscreened_plasma_energy_of_free_electrons_eV": 4.22, "least_unscreened_plasma_energy_over_polarisations_eV": 3.88, "polarisation_of_plasmon_and_onset": "along c", "lowest_plasmon_eV": 19.38, "interband_onset_eV": null, "reflectance_percent": {"450 nm": 48, "550 nm": 52, "633 nm": 53, "650 nm": 53}, "permittivity_at_633_nm": {"ε1": 1.0, "ε2": 20}, "interband_ε2": {"0.5 eV": 35, "0.75 eV": 24, "1 eV": 28, "1.25 eV": 24, "1.5 eV": 21, "2 eV": 19, "3 eV": 10, "5 eV": 8.9}, "colour_CIELAB": {"L*": 78, "a*": -1, "b*": 4, "C*": 4}, "sunlight_absorbed_by_an_opaque_piece_percent": 45, "daylight_through_a_10_nm_film_percent": 26, "width_of_hyperbolic_range_eV": 0.0, "absorption_of_a_small_sphere_in_water_um2_per_um3": {"400 to 700 nm": 18, "700 to 1350 nm": 6.3}, "mean_interband_ε2_from_800_to_2500_nm": 25}, "structure": {"cell": {"a": 9.887, "c": 2.794}, "sites": [["Ni", "3j", 0.1154, 0.4079, 0], ["Ni", "3j", 0.4085, 0.2422, 0], ["Ni", "3k", 0.0495, 0.7884, 0.5], ["Ni", "3k", 0.5156, 0.1003, 0.5], ["Pt", "1a", 0, 0, 0], ["Pt", "1d", "1/3", "2/3", 0.5], ["Si", "1e", "2/3", "1/3", 0], ["Si", "3j", 0.0874, 0.6235, 0], ["Si", "3k", 0.2448, 0.043, 0.5]], "relaxed_in": "r²SCAN", "starting_structure": "a calculated one from the Alexandria database"}, "ground_state": {"method": "r²SCAN", "program": "dft", "energy_above_hull_meV_per_atom": 57, "magnetic_order": "none"}, "notes_on_the_results": {"notes": ["The free electrons' plasma energy is 4.22 eV (3.9 across c and 4.8 along c). The plasmon is given for light polarised along c, where the crystal conducts best. That polarisation's ε₁ first rises through zero at 1.11 eV, but with an ε₂ of 9.7 that is too damped to count as a plasmon. The lowest zero that is sharp, or has little loss, is the plasmon at 19.38 eV.", "Up to 8 eV, the mean ε₂ of the transitions between bands has a local peak of 10 at 5.8 eV. For light polarised along c, the ε₂ of the transitions between bands is already over 1 at 0.3 eV, the lowest energy that is looked at, so no onset is given. A clear window, in which it stays under 1 just above the plasmon, is looked for only where the plasmon lies under 5 eV.", "At 633 nm, by axis, ε is −2.3 + 21i across c and 7.7 + 16i along c. Depending on the polarisation, it reflects 57% across c and 45% along c, a contrast of 12 points.", "Between 0.5 and 5 eV, a small sphere of it in water absorbs with its most prominent peak at 3.24 eV, where its cross-section for each volume is 34 μm² per μm³ and ε is 0.69 + 7.5i for the polarisation that absorbs most. The sphere's plasmon needs ε₁ near −3.5 and a small ε₂.", "From 1.12 eV to 2.63 eV, ε₁ is negative for one polarisation and positive for another, and that is the widest of several such stretches. But to count as hyperbolic it has to be larger in size than ε₂ in both, and no such range is 0.05 eV wide. Within that stretch it comes nearest at 2.40 eV, where ε is −3.6 + 15i across c and 3.7 + 16i along c."]}, "run_times": {"this_property": ["r²SCAN single point with independent-particle optics (21 atoms, 400 k-points, 293 bands, k·p interpolation between the k-points): 97 s on 16 vCPUs (AMD EPYC)."]}}